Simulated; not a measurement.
{"series": "Pt adatoms on W(110), under strain", "what_changes": "the biaxial strain", "about": "These values are gathered from the members' own records, and the series may have further members that aren't given here. A pair of members is compared in the methods that have both. The methods disagree on it if two put it in opposite orders, each by more than any stated margin, and it's otherwise too close to tell if one is within that margin. Signs are counted likewise. A percentage is null where the mean size is within the margin. Agreement between methods doesn't show that they're right.", "quantities": [{"quantity": "barrier for hopping, in the easiest direction, in eV", "methods_and_checks": [{"for": ["3% of biaxial compression", "1.5% of biaxial compression", "1.5% of biaxial tension", "3% of biaxial tension"], "about": "Plane-wave PAW in the DFT code. Sites and paths were searched on a learned potential that was corrected to each member's first method, and were converged in every semilocal one, while any hybrid's values are single points. A barrier for hopping is the highest saddle on the lowest route that was found from the adatom's lowest site to a copy of it, less that site's energy. On flat faces, mostly of metals, r²SCAN+rVV10's barriers have a median error of 26% against 87 measurements, which misses our mark of 20%. No strained, capped, alloyed or partly covered metal was among them."}, {"for": ["no strain"], "about": "Plane-wave PAW in the DFT code. Sites and paths were searched on a learned potential that was corrected to each member's first method, and were converged in every semilocal one, while any hybrid's values are single points. A barrier for hopping is the highest saddle on the lowest route that was found from the adatom's lowest site to a copy of it, less that site's energy. On flat faces, mostly of metals, r²SCAN+rVV10's barriers have a median error of 26% against 87 measurements, which misses our mark of 20%."}], "members": [{"member": "3% of biaxial compression", "r²SCAN+rVV10": 0.693, "PBEsol": 0.663, "RPBE": 0.589}, {"member": "1.5% of biaxial compression", "r²SCAN+rVV10": 0.677, "PBEsol": 0.651, "RPBE": 0.573}, {"member": "no strain", "r²SCAN+rVV10": 0.647, "PBEsol": 0.636, "RPBE": 0.55}, {"member": "1.5% of biaxial tension", "r²SCAN+rVV10": 0.618, "PBEsol": 0.62, "RPBE": 0.525}, {"member": "3% of biaxial tension", "r²SCAN+rVV10": 0.588, "PBEsol": 0.602, "RPBE": 0.504}], "agreement": {"margin": 0.02, "all methods": {"on_each_member's_sign": {"agree": 5, "disagree": 0}, "on_each_pair's_order": {"agree": 6, "disagree": 0, "too_close_to_tell": 4}}, "PBEsol against r²SCAN+rVV10": {"on_each_member's_sign": {"agree": 5, "disagree": 0}, "on_each_pair's_order": {"agree": 6, "disagree": 0, "too_close_to_tell": 4}, "mean_difference": -0.0102, "mean_absolute_difference_as_percent_of_the_mean_size": 2.6, "mean_absolute_difference_in_changes_between_members_as_percent_of_their_mean_size": 43.1}, "RPBE against r²SCAN+rVV10": {"on_each_member's_sign": {"agree": 5, "disagree": 0}, "on_each_pair's_order": {"agree": 9, "disagree": 0, "too_close_to_tell": 1}, "mean_difference": -0.0964, "mean_absolute_difference_as_percent_of_the_mean_size": 15.0, "mean_absolute_difference_in_changes_between_members_as_percent_of_their_mean_size": 19.0}}}, {"quantity": "adsorption energy, in eV", "methods_and_checks": ["Plane-wave PAW in the DFT code. Sites and paths were searched on a learned potential that was corrected to each member's first method, and were converged in every semilocal one, while any hybrid's values are single points. An adsorption energy is from the clean slab and the free atom, and is negative where the atom binds. Against 26 measured adsorption energies of metal atoms, nearly all on metals, r²SCAN+rVV10's median error is 26% (0.53 eV; always guessing the measured median gives 15%), and it binds too strongly in 21. That misses our mark of 10%."], "members": [{"member": "3% of biaxial compression", "r²SCAN+rVV10": -6.851, "PBEsol": -7.046, "RPBE": -5.865}, {"member": "1.5% of biaxial compression", "r²SCAN+rVV10": -6.921, "PBEsol": -7.106, "RPBE": -5.913}, {"member": "no strain", "r²SCAN+rVV10": -6.948, "PBEsol": -7.154, "RPBE": -5.943}, {"member": "1.5% of biaxial tension", "r²SCAN+rVV10": -6.976, "PBEsol": -7.195, "RPBE": -5.972}, {"member": "3% of biaxial tension", "r²SCAN+rVV10": -6.987, "PBEsol": -7.21, "RPBE": -5.982}], "agreement": {"margin": 0.02, "all methods": {"on_each_member's_sign": {"agree": 5, "disagree": 0}, "on_each_pair's_order": {"agree": 9, "disagree": 0, "too_close_to_tell": 1}}, "PBEsol against r²SCAN+rVV10": {"on_each_member's_sign": {"agree": 5, "disagree": 0}, "on_each_pair's_order": {"agree": 9, "disagree": 0, "too_close_to_tell": 1}, "mean_difference": -0.206, "mean_absolute_difference_as_percent_of_the_mean_size": 3.0, "mean_absolute_difference_in_changes_between_members_as_percent_of_their_mean_size": 30.6}, "RPBE against r²SCAN+rVV10": {"on_each_member's_sign": {"agree": 5, "disagree": 0}, "on_each_pair's_order": {"agree": 9, "disagree": 0, "too_close_to_tell": 1}, "mean_difference": 1.0, "mean_absolute_difference_as_percent_of_the_mean_size": 14.4, "mean_absolute_difference_in_changes_between_members_as_percent_of_their_mean_size": 13.8}}}]}